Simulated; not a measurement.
{"formula": "MnPt3", "space_group": "Pm-3m", "property": "shifts of the vibrations at Γ with pressure", "method": {"name": "harmonic modes at Γ, from force constants by displacements in r²SCAN, in cells with 2% less and more volume, with the shape and atoms relaxed, in the same magnetic order", "program": "The DFT code, with our own scripts for the modes and their slopes", "known_error": "In our only test on a metal, Sb, the slope was nearly twice the measured one, while in 14 insulators without moments, half of 62 measured slopes, all under 10 cm⁻¹ per GPa, were met within 0.4."}, "notes": ["A Grüneisen parameter is −d ln ν/d ln V, and a slope is that times the frequency over the bulk modulus, both at zero pressure and 0 K.", "In our tests, two codes' Grüneisen parameters differed by up to 0.15 for lines above 170 cm⁻¹, and mostly by up to 0.4 for those from 90 to 150, and none under 90 was compared. For a line near 90 cm⁻¹ that pressure softens fast, they were −5.9 and −4.4.", "The k-points can move a metal's low modes far: in our tests a denser mesh raised one by half in one metal, and made a large imaginary one real in another.", "The values leave out spin–orbit coupling.", "The remaining notes are on the crystal's structure and ground state.", "r²SCAN can give a metal moments that are too large, or that the real one lacks, and can choose the wrong order."], "caution": "Some of these results are doubtful; see the notes after them.", "values": {"highest_mode_slope_cm-1_per_GPa": 2.3, "highest_mode_gruneisen_parameter": 2.53, "least_gruneisen_parameter_of_modes_from_50_cm-1": 2.5, "modes": [{"frequency_cm-1": 119, "symmetry": "T2u", "allowed_in": "neither Raman nor infrared", "gruneisen_parameter": 2.5, "slope_cm-1_per_GPa": 1.3, "kinetic_energy_and_motion": "Pt 100%"}, {"frequency_cm-1": 162, "symmetry": "T1u", "allowed_in": "infrared", "gruneisen_parameter": 2.6, "slope_cm-1_per_GPa": 1.8, "kinetic_energy_and_motion": "Pt 65%, Mn 35%"}, {"frequency_cm-1": 207, "symmetry": "T1u", "allowed_in": "infrared", "gruneisen_parameter": 2.53, "slope_cm-1_per_GPa": 2.3, "kinetic_energy_and_motion": "Mn 56%, Pt 44%"}], "bulk_modulus_GPa": 227}, "structure": {"cell": {"a": 3.909}, "sites": [["Mn", "1a", 0, 0, 0], ["Pt", "3c", 0, 0.5, 0.5]], "relaxed_in": "r²SCAN", "starting_structure": "a measured one from the Crystallography Open Database"}, "ground_state": {"method": "r²SCAN", "program": "dft", "energy_above_hull_meV_per_atom": 0, "magnetic_order": "ferromagnetic"}, "notes_on_the_results": {"notes": ["If it's really a metal, free electrons largely hide the infrared lines.", "A separate calculation of its harmonic spectrum, by frozen waves, found no imaginary mode at its own wavevectors.", "The remaining notes are on the crystal's structure and ground state.", "Learned potentials relaxed some other structures of this formula and put them higher, and DFT didn't calculate them, so one may still be lower."]}, "run_times": {"this_property": ["r²SCAN relaxation in a fixed cell, 3 runs (4 atoms, 3,456 k-points, spin-polarised, 1 step): 8 to 9 s each on 16 vCPUs (AMD EPYC), summing to 26 s.", "r²SCAN finite-difference Γ-point phonons with their ground state, 3 runs (4 atoms, 3,456 k-points, spin-polarised): 44 s to 2.0 min each on 16 vCPUs, summing to 4.5 min.", "Together these used 79 vCPU-minutes."]}}